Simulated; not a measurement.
{"molecule": "AsCl2(SH)", "what": "The cross section and rate for the ionisation of dichloro(sulfanyl)arsine by electrons, with its polarisability, in the gas", "formula": "HAsCl2S", "ligands": {"SH": "sulfanyl"}, "about": "Each species is calculated as one molecule in vacuum, in its lowest form found. Molecules are chosen to fill series, and some have never been made.", "series": ["The ions of MCl2(SH), in the gas", "The ions of AsCl2X, in the gas", "The ions of AsCl₃₋ₙ(SH)ₙ, in the gas"], "method": {"structure": "The lowest form found of the neutral, a singlet, from starts that the learned potential OrbMol-v2 proposed. It was relaxed in ωB97X-D3(BJ), in PySCF.", "cross_section": "The binary-encounter-Bethe (BEB) model of Kim and Rudd (Phys. Rev. A 50, 3954), a formula with no fitted constant, on the binding and kinetic energies of Hartree–Fock orbitals from PySCF 2.15.1. Those are in def2-TZVP. The level with the largest share (91%) of the orbital that ωB97X-D3(BJ)'s ion lacks is moved to ωB97M-V's vertical ionisation energy, as is any that lies above that, and the others keep Hartree–Fock's energies, which are often too deep. The rates depend strongly on those levels, so they're rougher than the peak. It's the total over all the ions that a collision gives, but leaves out excitation followed by autoionisation. Orbitals of like energies are listed together. Atoms beyond Ne have that basis uncontracted, and SBKJC core potentials, after Huo and Kim (Chem. Phys. Lett. 319, 576). Ionisation from those cores is left out.", "on_G₀W₀'s_levels": "The same sum, on ωB97X-D3(BJ)'s orbitals in that basis, with their binding energies from PySCF's G₀W₀ (density-fitted, by analytic continuation), and with no level moved. Each estimates a band of the photoelectron spectrum, without spin–orbit coupling, though beyond about 20 eV a real band often breaks up into satellites. Levels that DFT puts deeper than 40 eV only keep DFT's energies, and are marked so. A level's make-up is Löwdin's, in the free atoms' orbitals.", "dipole_and_polarisability": "ωB97M-V without its VV10 term, in PySCF, with all electrons in x2c-TZVPPall and diffuse functions. The polarisability is the electronic part alone, from the dipole in small static fields."}, "checks_against_measurements": ["On 13 measured peak cross sections of main-group molecules (etchants, CO2 and halides of Si, Ga, Ge and Sn), BEB on Hartree–Fock's levels is off by a mean of 1.54 Å² (20.6%), and it misses the limits that were set beforehand (20% in values, 50% in their differences, and 85% of those with the right sign). Its mean signed error is -9.8%, and its largest is 3.71 Å². Its differences between related molecules are 38% off, and 10 of the 11 that are clearly not zero have the right sign. On those 13, BEB on G₀W₀'s levels is off by 22.7%, and misses the limits too. On 7 more (alcohols, oxides of nitrogen and C2H2), which are too few to judge, the two are off by 12.5% and 20.6%, or 16.1% and 19.5% with a rough value for SiMe4.", "The rates, and the cross sections away from the peak, aren't checked.", "On 240 measured photoelectron bands up to 20 eV, of 50 small closed-shell molecules with no metal (matched in order), G₀W₀ is off by a mean of 0.24 eV (1.6%) and at most 1.0 eV, which passes the limit of 3% that was set beforehand. On 58 measured first bands of closed shells, many with heavy atoms, G₀W₀ is off by a mean of 0.15 eV (1.3%) and at most 0.5 eV, which passes the limit of 3% that was set beforehand. Radicals' aren't checked.", "On 16 measured polarisabilities (of hydrides, halides, three metallocenes and OsO4), ωB97M-V is off by a mean of 0.31 Å³ (3.6%), which passes the limit of 6% that was set beforehand, as do its trends. It had no case like this one, so this counts as unchecked."], "vertical_ionisation_energy_eV": {"ωB97M-V": 10.02, "PBE0-D3(BJ)": 9.85, "r²SCAN-D4": 9.75, "B2GP-PLYP-D3(BJ)": 10.0, "CCSD(T)": 10.06}, "Hartree–Fock_orbitals_[binding_eV,kinetic_eV,electrons]": [[10.4, 20.1, 2, "moved to the ionisation energy"], [11.1, 20.4, 2], [12.4, 24.7, 2], [12.9, 22.8, 4], [13.8, 20.1, 2], [14.7, 18.6, 2], [15.1, 20.6, 2], [16.0, 17.9, 2], [21.3, 15.3, 2], [27.3, 12.0, 2], [29.6, 14.8, 2], [31.0, 11.9, 2]], "BEB_cross_section_Å²": {"12 eV": 0.462, "15 eV": 2.02, "20 eV": 5.41, "30 eV": 9.71, "50 eV": 12.9, "70 eV": 13.3, "100 eV": 12.6, "200 eV": 9.59, "500 eV": 5.41, "1000 eV": 3.23}, "its_peak": {"eV": 66, "Å²": 13.4}, "BEB_rate_coefficient_for_Maxwellian_electrons_m³_per_s": {"kT = 2 eV": {"value": 3.1e-16, "with_the_methods'_highest_and_lowest_ionisation_energies": [3.1e-16, 3.4e-16]}, "kT = 3 eV": {"value": 2.8e-15, "with_the_methods'_highest_and_lowest_ionisation_energies": [2.7e-15, 2.9e-15]}, "kT = 5 eV": {"value": 1.9e-14, "with_the_methods'_highest_and_lowest_ionisation_energies": [1.9e-14, 1.9e-14]}, "kT = 10 eV": {"value": 9.7e-14, "with_the_methods'_highest_and_lowest_ionisation_energies": [9.7e-14, 9.9e-14]}}, "on_G₀W₀'s_levels": {"G₀W₀_levels_[binding_eV,kinetic_eV,electrons,make-up]": [[10.1, 20.7, 2, "50% S 3p, 24% Cl 3p"], [10.6, 21.2, 2, "53% S 3p, 33% Cl 3p"], [11.6, 24.9, 2, "99% Cl 3p"], [12.1, 22.9, 4, "88% Cl 3p"], [13.0, 19.8, 2, "53% Cl 3p, 23% S 3p"], [13.8, 18.4, 2, "47% Cl 3p, 24% As 4p"], [14.2, 20.5, 2, "61% Cl 3p, 21% As 4p"], [15.1, 17.9, 2, "39% S 3p, 20% Cl 3p"], [19.3, 15.6, 2, "42% As 4s"], [23.5, 12.3, 2, "58% S 3s"], [25.1, 14.9, 2, "89% Cl 3s"], [26.4, 11.5, 2, "63% Cl 3s, 22% As 4s"]], "BEB_cross_section_Å²": {"12 eV": 0.557, "15 eV": 2.66, "20 eV": 6.42, "30 eV": 11.2, "50 eV": 14.6, "70 eV": 14.9, "100 eV": 14.0, "200 eV": 10.5, "500 eV": 5.87, "1000 eV": 3.49}, "its_peak": {"eV": 64, "Å²": 14.9}, "BEB_rate_coefficient_for_Maxwellian_electrons_m³_per_s": {"kT = 2 eV": 3.9e-16, "kT = 3 eV": 3.4e-15, "kT = 5 eV": 2.2e-14, "kT = 10 eV": 1.1e-13}, "agreement": "Its first level, at 10.13 eV, is 1% above ωB97M-V's vertical ionisation energy. Its peak is 12% above that on Hartree–Fock's levels, and its rate at kT = 3 eV is 24% above theirs."}, "in_ωB97M-V": {"dipole_moment_D": 2.28, "mean_polarisability_Å³": 12.3}, "atoms_in_ωB97X-D3(BJ)_Å": "As 0.000 0.000 0.000; Cl 0.032 0.290 -2.141; Cl 0.161 2.080 0.606; S 2.117 -0.626 0.128; H 1.967 -1.066 1.386", "run_times": ["ωB97X-D3(BJ) relaxations of a neutral species, with its vibrations, and its single points in four functionals and with spin–orbit coupling, and its ions at that structure, its Hartree–Fock orbitals and its dipole in small fields, in PySCF (5 atoms): 409 s on 4 vCPUs (AMD EPYC).", "ωB97X-D3(BJ) single points of a neutral and its cation, with the neutral's Hartree–Fock orbitals and G0W0 levels, in PySCF (5 atoms): 49 s on 4 vCPUs (AMD EPYC)."]}